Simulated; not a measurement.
{"formula": "Na6PdF8", "space_group": "Fm-3m", "property": "magnetic ground state among collinear orders", "method": {"name": "r²SCAN", "program": "dft", "known_error": "On insulators without a U in our tests, it told rightly whether a magnet has a net moment or is an antiferromagnet in 124 of 135, missed measured ordered moments by 0.4 μB on average, and gave an order to 9 of 22 that really have none. Its competing phases and elements may have used any of our builds. Put on one zero, their energies agreed within 0.13 meV per atom in nine of ten, but about one magnetic run in fifty ended in another state."}, "notes": ["The moments are spins alone, and a site's is that within a sphere whose radius is about 0.4 of its atom's shortest bond.", "A label such as F2 counts that element's sites, in the structure's order."], "caution": "Some of these results are doubtful; see the notes after them.", "structure": {"cell": {"a": 9.243}, "sites": [["Na", "24d", 0, 0.25, 0.25], ["Pd", "4a", 0, 0, 0], ["F", "8c", 0.25, 0.25, 0.25], ["F", "24e", 0.2347, 0, 0]], "relaxed_in": "r²SCAN", "starting_structure": "a calculated one from the Alexandria database"}, "values": {"magnetic_order": "antiferromagnetic", "kind_of_order_is_decided_in_this_method": true, "net_moment_μB_per_formula_unit": 0.0, "site_moments_μB": {"Pd": [1.39, -1.39], "F2": [0.08, -0.08]}, "list_of_orders": [{"order": "the ground state's order (spins opposed in 2/3 of the Pd–Pd pairs at 6.54 Å)", "energy_meV_per_magnetic_atom": -1.4}, {"order": "spins opposed in half of the Pd–Pd pairs at 6.54 Å", "energy_meV_per_magnetic_atom": -1.0}, {"order": "parallel spins", "energy_meV_per_magnetic_atom": 0}, {"order": "no moments", "energy_meV_per_magnetic_atom": 1160}]}, "ground_state": {"method": "r²SCAN", "program": "dft", "energy_above_hull_meV_per_atom": 19}, "notes_on_the_results": {"notes": ["By their coarse meshes of k-points, the list's energies can be several meV off.", "Spins are opposed in 2/3 of the Pd–Pd pairs at 6.54 Å and in none at 9.24 Å. The spins form alternating (100) layers, 4.6 Å apart. With its spins parallel, the net moment is 2.00 μB per formula unit, which counts the spin outside the spheres too.", "This is the lowest state found from four collinear starts. The list's distances and energies, per Pd, are from rougher runs with fewer k-points, on the structure relaxed from parallel spins. With the full k-points, and relaxed only where that promised a gain, this state lies 1.4 meV per Pd below parallel spins. Relaxing this order promised next to no gain, so its structure is the one to which the parallel start relaxed. In the list, the state at +1160 is a metal.", "Without a U, the gap in r²SCAN of a compound with moments on an open d shell can be several times too narrow."]}}